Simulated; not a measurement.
{"formula": "CuH6C4O6", "space_group": "P2_1/c", "property": "a calculation that gave no result", "of": {"calculation": "magnetocrystalline anisotropy", "settings": {"functional": "r2SCAN", "self-consistent": false}}, "method": {"name": "magnetocrystalline anisotropy, for the crystal as relaxed in r²SCAN+rVV10", "program": "dft"}, "notes": ["The remaining notes are on the crystal's structure and ground state.", "r²SCAN binds monovalent Cu in oxides too weakly against divalent Cu and the metal, by about 0.1 eV for each Cu atom in our test against measurement. So it makes Cu₂O unstable against CuO and Cu, though the real one is stable.", "Without a U, the gap in r²SCAN+rVV10 of a compound with moments on an open d shell can be several times too narrow.", "r²SCAN+rVV10 can choose the wrong magnetic order, or give one to a crystal that really has none."], "caution": "The crystal's structure or ground state is in some doubt; see the notes after the results.", "structure": {"cell": {"a": 5.1, "b": 6.603, "c": 9.568, "beta": 112.81}, "sites": [["Cu", "2a", 0, 0, 0], ["H", "4e", 0.199, -0.0087, 0.4196], ["H", "4e", 0.3284, 0.195, 0.3418], ["H", "4e", 0.459, 0.1964, 0.0821], ["C", "4e", 0.1172, 0.7059, 0.2085], ["C", "4e", 0.184, 0.1543, 0.3971], ["O", "4e", 0.2265, 0.6181, 0.3338], ["O", "4e", 0.2483, 0.66, 0.6651], ["O", "4e", 0.2512, 0.2366, 0.0357]], "relaxed_in": "r²SCAN+rVV10", "starting_structure": "a measured one from the Crystallography Open Database"}, "ground_state": {"method": "r²SCAN+rVV10", "program": "dft", "energy_above_hull_meV_per_atom": 152, "magnetic_order": "ferromagnetic", "kind_of_order_is_decided_in_this_method": false}, "notes_on_the_results": {"notes": ["The anisotropy is not settled, since second variation couldn't be solved, and self-consistent runs alone aren't made for an order of so low a symmetry. The finest k-mesh has 36 points, with a smearing of 0.05 eV.", "The remaining notes are on the crystal's structure and ground state.", "Its volume ends 10% smaller and its cell's b ends 10% shorter than in the measured structure from which it began. The calculation leaves out thermal and zero-point expansion.", "The magnetic order is undecided, since the lowest states are too close to rank with confidence.", "The gap depends on the order: in r²SCAN+rVV10 and on the same k-points, another state, with opposed spins and no net moment, has a gap that is 0.06 eV wider."]}, "run_times": {"this_calculation": ["r²SCAN single point with force-theorem magnetic anisotropy, stopped by an error (34 atoms, 36 k-points, spin-polarised): 30 s on 16 vCPUs (AMD EPYC).", "r²SCAN single point (34 atoms, 36 k-points, spin-polarised): 17 s on 16 vCPUs (AMD EPYC).", "pymatgen, Ewald sums of magnetic dipoles: 1 s on 4 vCPUs (AMD EPYC).", "Together these used 13 vCPU-minutes."]}}